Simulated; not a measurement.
{"series": "A free film of a compound in the phase α-PbO₂-type (Pbcn) with (001) faces, 6 layers of cations thick, in a 2×1 cell, at its crystal's own lattice, with 2 × (HF taken up) on each face of the cell", "what_changes": "the compound", "about": "These values are gathered from the members' own records, and the series may have further members that aren't given here. A pair of members is compared in the methods that have both. The methods disagree on it if two put it in opposite orders, each by more than any stated margin, and it's otherwise too close to tell if one is within that margin. Signs are counted likewise. A percentage is null where the mean size is within the margin. Agreement between methods doesn't show that they're right.", "quantities": [{"quantity": "the mean surface energy of its two faces, against free HF at 0 K, in J/m²", "methods_and_checks": ["Single points, in VASP unless another code is named, on r²SCAN+rVV10 structures that the learned potential PET-MAD searched, at 0 K with static nuclei. One-shot HSE06 is HSE06's energy and levels on r²SCAN+rVV10's orbitals, without self-consistency. It hasn't been checked against measurements. A search with twice the effort, from another seed, found a lower form, by over 0.02 J/m², in 3 of 34 films with an ending or moved ions that keep their phase. The largest gain was 0.09 J/m², or 8% of their mean surface energy. The records give the forms so found, but a film with no such start may have missed as much."], "members": [{"member": "TiO2", "r²SCAN+rVV10": 0.271, "r²SCAN": 0.107, "PBEsol": 0.089, "LDA": 0.109, "one-shot HSE06": 0.075}, {"member": "GeO2", "r²SCAN+rVV10": 0.483, "r²SCAN": 0.295, "PBEsol": 0.248, "LDA": 0.28, "one-shot HSE06": 0.305}], "agreement": {"margin": 0.02, "all methods": {"on_each_member's_sign": {"agree": 2, "disagree": 0}, "on_each_pair's_order": {"agree": 1, "disagree": 0}}, "r²SCAN against r²SCAN+rVV10": {"on_each_member's_sign": {"agree": 2, "disagree": 0}, "on_each_pair's_order": {"agree": 1, "disagree": 0}, "mean_difference": -0.176, "mean_absolute_difference_as_percent_of_the_mean_size": 46.7, "mean_absolute_difference_in_changes_between_members_as_percent_of_their_mean_size": 11.3}, "PBEsol against r²SCAN+rVV10": {"on_each_member's_sign": {"agree": 2, "disagree": 0}, "on_each_pair's_order": {"agree": 1, "disagree": 0}, "mean_difference": -0.209, "mean_absolute_difference_as_percent_of_the_mean_size": 55.3, "mean_absolute_difference_in_changes_between_members_as_percent_of_their_mean_size": 25.0}, "LDA against r²SCAN+rVV10": {"on_each_member's_sign": {"agree": 2, "disagree": 0}, "on_each_pair's_order": {"agree": 1, "disagree": 0}, "mean_difference": -0.182, "mean_absolute_difference_as_percent_of_the_mean_size": 48.4, "mean_absolute_difference_in_changes_between_members_as_percent_of_their_mean_size": 19.3}, "one-shot HSE06 against r²SCAN+rVV10": {"on_each_member's_sign": {"agree": 2, "disagree": 0}, "on_each_pair's_order": {"agree": 1, "disagree": 0}, "mean_difference": -0.187, "mean_absolute_difference_as_percent_of_the_mean_size": 49.6, "mean_absolute_difference_in_changes_between_members_as_percent_of_their_mean_size": 8.5}}}, {"quantity": "the film's energy over the compound's usual crystal, against free HF at 0 K, in meV per cation", "methods_and_checks": ["Single points, in VASP unless another code is named, on r²SCAN+rVV10 structures that the learned potential PET-MAD searched, at 0 K with static nuclei. One-shot HSE06 is HSE06's energy and levels on r²SCAN+rVV10's orbitals, without self-consistency. It hasn't been checked against measurements. A search with twice the effort, from another seed, found a lower form, by over 0.02 J/m², in 3 of 34 films with an ending or moved ions that keep their phase. The largest gain was 0.09 J/m², or 8% of their mean surface energy. The records give the forms so found, but a film with no such start may have missed as much."], "members": [{"member": "TiO2", "r²SCAN+rVV10": 43.6, "r²SCAN": 8.2, "PBEsol": 0.2, "LDA": 0.0, "one-shot HSE06": 10.7}, {"member": "GeO2", "r²SCAN+rVV10": 214.8, "r²SCAN": 179.2, "PBEsol": 157.3, "LDA": 158.2, "one-shot HSE06": 187.7}], "agreement": {"margin": 3.0, "all methods": {"on_each_member's_sign": {"agree": 1, "disagree": 0, "too_close_to_tell": 1}, "on_each_pair's_order": {"agree": 1, "disagree": 0}}, "r²SCAN against r²SCAN+rVV10": {"on_each_member's_sign": {"agree": 2, "disagree": 0}, "on_each_pair's_order": {"agree": 1, "disagree": 0}, "mean_difference": -35.5, "mean_absolute_difference_as_percent_of_the_mean_size": 27.5, "mean_absolute_difference_in_changes_between_members_as_percent_of_their_mean_size": 0.1}, "PBEsol against r²SCAN+rVV10": {"on_each_member's_sign": {"agree": 1, "disagree": 0, "too_close_to_tell": 1}, "on_each_pair's_order": {"agree": 1, "disagree": 0}, "mean_difference": -50.5, "mean_absolute_difference_as_percent_of_the_mean_size": 39.0, "mean_absolute_difference_in_changes_between_members_as_percent_of_their_mean_size": 8.2}, "LDA against r²SCAN+rVV10": {"on_each_member's_sign": {"agree": 1, "disagree": 0, "too_close_to_tell": 1}, "on_each_pair's_order": {"agree": 1, "disagree": 0}, "mean_difference": -50.1, "mean_absolute_difference_as_percent_of_the_mean_size": 38.8, "mean_absolute_difference_in_changes_between_members_as_percent_of_their_mean_size": 7.6}, "one-shot HSE06 against r²SCAN+rVV10": {"on_each_member's_sign": {"agree": 2, "disagree": 0}, "on_each_pair's_order": {"agree": 1, "disagree": 0}, "mean_difference": -30.0, "mean_absolute_difference_as_percent_of_the_mean_size": 23.2, "mean_absolute_difference_in_changes_between_members_as_percent_of_their_mean_size": 3.4}}}, {"quantity": "the film's gap, in eV", "methods_and_checks": ["Single points, in VASP unless another code is named, on r²SCAN+rVV10 structures that the learned potential PET-MAD searched, at 0 K with static nuclei. One-shot HSE06 is HSE06's energy and levels on r²SCAN+rVV10's orbitals, without self-consistency. The crystals' ionisation energies in HSE06, one-shot or self-consistent, against 9 from photoemission on oxides and GaN: 7% off on average (our mark is 10%), and 3 are too large in size; the changes between them are 71% off (mark 50%), and 24 of 27 go the right way. This missed our marks. A search with twice the effort, from another seed, found a lower form, by over 0.02 J/m², in 3 of 34 films with an ending or moved ions that keep their phase. The largest gain was 0.09 J/m², or 8% of their mean surface energy. The records give the forms so found, but a film with no such start may have missed as much. With hydrogen on the faces, the levels depend on which of several nearly tied arrangements is lowest. In 33 of our first 94 watered films with several forms, those within 0.1 eV of each other differed by over 0.5 eV in the vacuum's step, and by up to 1.9 eV, or 30% of an ionisation energy. One-shot gaps are wider than self-consistent ones by 10% in TiO2, 32% in CeO2, and within 5% of them in our other compounds that had both."], "members": [{"member": "TiO2", "r²SCAN+rVV10": 3.06, "one-shot HSE06": 4.67}, {"member": "GeO2", "r²SCAN+rVV10": 2.55, "one-shot HSE06": 3.77}], "agreement": {"margin": 0.05, "one-shot HSE06 against r²SCAN+rVV10": {"on_each_member's_sign": {"agree": 2, "disagree": 0}, "on_each_pair's_order": {"agree": 1, "disagree": 0}, "mean_difference": 1.42, "mean_absolute_difference_as_percent_of_the_mean_size": 50.4, "mean_absolute_difference_in_changes_between_members_as_percent_of_their_mean_size": 76.5}}}, {"quantity": "the crystal's ionisation energy through the film's faces, as their mean, in eV", "methods_and_checks": ["Single points, in VASP unless another code is named, on r²SCAN+rVV10 structures that the learned potential PET-MAD searched, at 0 K with static nuclei. One-shot HSE06 is HSE06's energy and levels on r²SCAN+rVV10's orbitals, without self-consistency. The crystals' ionisation energies in HSE06, one-shot or self-consistent, against 9 from photoemission on oxides and GaN: 7% off on average (our mark is 10%), and 3 are too large in size; the changes between them are 71% off (mark 50%), and 24 of 27 go the right way. This missed our marks. A search with twice the effort, from another seed, found a lower form, by over 0.02 J/m², in 3 of 34 films with an ending or moved ions that keep their phase. The largest gain was 0.09 J/m², or 8% of their mean surface energy. The records give the forms so found, but a film with no such start may have missed as much. With hydrogen on the faces, the levels depend on which of several nearly tied arrangements is lowest. In 33 of our first 94 watered films with several forms, those within 0.1 eV of each other differed by over 0.5 eV in the vacuum's step, and by up to 1.9 eV, or 30% of an ionisation energy. One-shot gaps are wider than self-consistent ones by 10% in TiO2, 32% in CeO2, and within 5% of them in our other compounds that had both."], "members": [{"member": "TiO2", "r²SCAN+rVV10": 8.03, "one-shot HSE06": 8.68}, {"member": "GeO2", "r²SCAN+rVV10": 8.61, "one-shot HSE06": 9.46}], "agreement": {"margin": 0.05, "one-shot HSE06 against r²SCAN+rVV10": {"on_each_member's_sign": {"agree": 2, "disagree": 0}, "on_each_pair's_order": {"agree": 1, "disagree": 0}, "mean_difference": 0.75, "mean_absolute_difference_as_percent_of_the_mean_size": 9.0, "mean_absolute_difference_in_changes_between_members_as_percent_of_their_mean_size": 34.5}}}, {"quantity": "the energy of the change from the bare film, against free HF at 0 K, in eV for each (HF taken up)", "methods_and_checks": ["Single points, in VASP unless another code is named, on r²SCAN+rVV10 structures that the learned potential PET-MAD searched, at 0 K with static nuclei. One-shot HSE06 is HSE06's energy and levels on r²SCAN+rVV10's orbitals, without self-consistency. It hasn't been checked against measurements. A search with twice the effort, from another seed, found a lower form, by over 0.02 J/m², in 3 of 34 films with an ending or moved ions that keep their phase. The largest gain was 0.09 J/m², or 8% of their mean surface energy. The records give the forms so found, but a film with no such start may have missed as much."], "members": [{"member": "TiO2", "r²SCAN+rVV10": -1.981, "r²SCAN": -1.865, "PBEsol": -1.721, "LDA": -2.075, "one-shot HSE06": -1.687}, {"member": "GeO2", "r²SCAN+rVV10": -1.777, "r²SCAN": -1.612, "PBEsol": -1.402, "LDA": -1.844, "one-shot HSE06": -1.297}], "agreement": {"margin": 0.03, "all methods": {"on_each_member's_sign": {"agree": 2, "disagree": 0}, "on_each_pair's_order": {"agree": 1, "disagree": 0}}, "r²SCAN against r²SCAN+rVV10": {"on_each_member's_sign": {"agree": 2, "disagree": 0}, "on_each_pair's_order": {"agree": 1, "disagree": 0}, "mean_difference": 0.14, "mean_absolute_difference_as_percent_of_the_mean_size": 7.5, "mean_absolute_difference_in_changes_between_members_as_percent_of_their_mean_size": 24.0}, "PBEsol against r²SCAN+rVV10": {"on_each_member's_sign": {"agree": 2, "disagree": 0}, "on_each_pair's_order": {"agree": 1, "disagree": 0}, "mean_difference": 0.318, "mean_absolute_difference_as_percent_of_the_mean_size": 16.9, "mean_absolute_difference_in_changes_between_members_as_percent_of_their_mean_size": 56.4}, "LDA against r²SCAN+rVV10": {"on_each_member's_sign": {"agree": 2, "disagree": 0}, "on_each_pair's_order": {"agree": 1, "disagree": 0}, "mean_difference": -0.0805, "mean_absolute_difference_as_percent_of_the_mean_size": 4.3, "mean_absolute_difference_in_changes_between_members_as_percent_of_their_mean_size": 13.2}, "one-shot HSE06 against r²SCAN+rVV10": {"on_each_member's_sign": {"agree": 2, "disagree": 0}, "on_each_pair's_order": {"agree": 1, "disagree": 0}, "mean_difference": 0.387, "mean_absolute_difference_as_percent_of_the_mean_size": 20.6, "mean_absolute_difference_in_changes_between_members_as_percent_of_their_mean_size": 91.2}}}, {"quantity": "the mean surface stress, in N/m", "methods_and_checks": ["Single points, in VASP unless another code is named, on r²SCAN+rVV10 structures that the learned potential PET-MAD searched, at 0 K with static nuclei. One-shot HSE06 is HSE06's energy and levels on r²SCAN+rVV10's orbitals, without self-consistency. It hasn't been checked against measurements. A search with twice the effort, from another seed, found a lower form, by over 0.02 J/m², in 3 of 34 films with an ending or moved ions that keep their phase. The largest gain was 0.09 J/m², or 8% of their mean surface energy. The records give the forms so found, but a film with no such start may have missed as much."], "members": [{"member": "TiO2", "r²SCAN+rVV10": -0.04}, {"member": "GeO2", "r²SCAN+rVV10": 1.68}]}]}